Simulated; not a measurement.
{"fragment": "Zr(N(CH3)2)Cp", "formula": "ZrC7H11N", "abbreviations": {"Cp": "cyclopentadienyl, C5H5"}, "face": "D0₂₃-ZrAl₃(110)", "about": "Part of a network of reactions for the thermal atomic layer deposition of ZrAl3 on itself. The slab was cut from the crystal at rev-vdW-DF2's lattice (a = 4.007, c = 17.296 Å), and is 8.6 Å thick, with its lowest 57% of atoms held and Al outermost. In rev-vdW-DF2 it had the lowest surface energy of 26 endings of 5 low-index faces that aren't polar, each in its smallest cell, at chemical potentials midway between those of the film's equilibria with its two neighbouring solids. In rev-vdW-DF2's tests of this slab with Cl, CO and an adatom, a finer k-mesh than the energies' moved an energy of adsorption by up to 0.03 eV (1.9%), a wider cell (where the site was the same) by 0.01 eV (0.7%), and more held layers by 0.05 eV (3.6%), where the percentages are of those energies' mean size. The film is taken to be this form of the crystal, though it may grow in another, or be amorphous.", "method": "Plane-wave PAW DFT. rev-vdW-DF2 made the structures and vibrations, from starts that learned potentials proposed, and r²SCAN+rVV10, optB88-vdW and RPBE are single points on those structures. optB88-vdW is close kin to rev-vdW-DF2, so their agreement shows little, and RPBE has no dispersion, so it binds large fragments too weakly. A star marks what is adsorbed. Each fragment is alone in its cell on a clean face, where a film that grows is crowded and rough. Energies are electronic, with no zero-point energy unless they say so. The slab is Al66Zr18, with its lowest 48 atoms held, in a cell of 1.47 nm² by 27.5 Å, with a dipole correction. Its k-mesh is 2×2 shifted for structures and 3×3 shifted for energies, which are extrapolated from a Gaussian smearing of 0.2 eV. Each energy had a search for lower electronic states. rev-vdW-DF2's also tested for a magnet, and the other methods have spin only where it found one. Free molecules and solids were relaxed in rev-vdW-DF2 too, in cells and meshes of their own, and each method has one cutoff for them and the slab. Atoms count as bonded within 1.22 times the sum of their covalent radii plus 0.1 Å, and hollows of different stacking aren't told apart. Wavenumbers are with the slab held still, so by the reduced mass the stretch of a bond to one of its atoms is too low, by up to about half where that atom is much the lighter.", "search": "The learned potential PET-MAD relaxed 112 starts, which were made by docking it at random sites. It then tried 96 changes to the lowest. Another learned potential relaxed 144 more starts. DFT relaxed 5 of the proposed structures.", "known_errors": ["Against 9 binding energies of H, O and small molecules on Ru, Rh and Ir, derived from measurements, the mean absolute error was 0.33 eV (29% of the mean size) in rev-vdW-DF2, 0.49 (43%) in r²SCAN+rVV10, 0.33 (29%) in optB88-vdW and 0.29 (25%) in RPBE. In rev-vdW-DF2, all of them were too strong. RPBE's error is mostly that of NH₃ and two alkanes, which it binds too weakly or not at all. In rev-vdW-DF2, 7 differences between them of over 0.2 eV (0.61 on average) were 25% off, and 100% had the right sign. So rev-vdW-DF2 missed our pass mark (0.2 eV and 25%, with differences under 50% off and 85% right in sign). Trends between faces are barely tested. No measured case had a halogen, a precursor or a large ligand, or was on Mo or a compound.", "In all 26 whole reactions that were checked against tabulated enthalpies (of metal halides, carbonyls and RuO₄), all four methods put the way from the gaseous precursor to the film too far uphill, by a mean 1.6 to 1.9 eV a molecule (47% to 57% of the mean size). Their spread doesn't show this error, and how it's shared among the steps is unknown.", "A random 75 early fragments were searched again, about three times as hard and from another seed. In rev-vdW-DF2 that found a state over 0.1 eV lower (3% of a mean formation energy) in 6 of them, by at most 0.8 eV. The larger ones among them had had about 50 to 65 starts on PET-MAD, where later ones have 112."], "first_starts_that_became_something_else_on_PET-MAD": {"ZrH(cyclo[CCHCHCHCH])(N(CH3)2)*": 4, "Zr(Cp)* + N(CH3)2*": 1, "Zr(cyclo[CCHCHCHCH])(N(CH3)2)* + H*": 1}, "formation_energy_eV": {"reaction": "Zr(solid) + 7 CH4(g) + NH3(g) → Zr(N(CH3)2)(Cp)* + 10 H2(g)", "rev-vdW-DF2": 4.08, "r²SCAN+rVV10": 4.74, "optB88-vdW": 3.95, "RPBE": 6.31, "range": "2.36 eV, 49% of their mean size (0.79 eV without RPBE)", "signs": "agree"}, "in_rev-vdW-DF2": {"bonded": "Zr to 5 Al; N to 1 Al", "bonds_to_the_slab_Å": {"Zr1–Al(s)": [2.85, 2.87, 2.96, 3.03, 3.11], "N6–Al(s)": [1.97]}, "own_bonds_Å": {"Zr1–N6": 2.3, "C2–N6": 1.47, "N6–C7": 1.47, "Zr1–C11": 2.52, "Zr1–C13": 2.56, "C11–C13": 1.42, "Zr1–C15": 2.55, "C13–C15": 1.42, "Zr1–C17": 2.5, "C15–C17": 1.43, "Zr1–C19": 2.49, "C11–C19": 1.42, "C17–C19": 1.42}, "bader_charge_e": 0.02, "bader_charges_e": {"Zr1": 1.37, "C2": 0.31, "N6": -1.37, "C7": 0.28, "C11": -0.15, "C13": -0.14, "C15": -0.18, "C17": -0.16, "C19": -0.15}, "work_function_eV": {"clean": 4.21, "with_it": 3.65}, "largest_move_of_a_slab_atom_Å": 0.28, "poses_and_their_eV_above_it_on_the_structures_mesh": [["Zr to 5 Al; N to 1 Al", 0.0], ["Zr to 4 Al and 1 Zr; N to 1 Al", 0.33]], "structure_Å": "Zr1 0.00 0.00 1.44; C2 -2.74 1.28 2.87; H3 -3.84 1.20 2.97; H4 -2.30 1.26 3.89; H5 -2.50 2.25 2.41; N6 -2.21 0.18 2.04; C7 -2.58 -1.11 2.64; H8 -2.04 -1.95 2.16; H9 -2.37 -1.12 3.72; H10 -3.67 -1.32 2.51; C11 0.70 1.32 3.47; H12 0.19 2.25 3.68; C13 1.89 1.17 2.71; H14 2.43 1.98 2.22; C15 2.22 -0.21 2.67; H16 3.13 -0.64 2.24; C17 1.24 -0.93 3.41; H18 1.24 -2.00 3.59; C19 0.31 0.02 3.91; H20 -0.55 -0.20 4.54; Al(s) -0.10 0.00 -1.41; Al(s) -2.62 0.40 0.13; Al(s) -0.51 2.49 0.09; Al(s) 0.51 -2.53 -0.14; Al(s) 2.49 -0.57 -0.34"}, "run_times": ["a search for a fragment's poses with the learned potential PET-MAD (104 atoms): 913 s on 16 vCPUs (Intel Xeon).", "relaxations with a learned potential, and not DFT (104 atoms): 40 s on one shared H100.", "rev-vdW-DF2 relaxation of a slab, 6 runs (84 to 104 atoms): 34 to 462 s each on 16 vCPUs (AMD EPYC, Intel Xeon).", "rev-vdW-DF2 single point on a slab, with a search for lower electronic states, 3 runs (84 to 104 atoms): 20 to 669 s each on 16 vCPUs (AMD EPYC, Intel Xeon).", "r²SCAN+rVV10 single point on a slab, with a search for lower electronic states, 2 runs (84 to 104 atoms): 112 to 151 s each on 16 vCPUs (AMD EPYC).", "optB88-vdW single point on a slab, with a search for lower electronic states, 2 runs (84 to 104 atoms): 71 to 90 s each on 16 vCPUs (AMD EPYC).", "RPBE single point on a slab, with a search for lower electronic states, 2 runs (84 to 104 atoms): 30 to 68 s each on 16 vCPUs (AMD EPYC, Intel Xeon).", "rev-vdW-DF2 force constants of an adsorbate by finite differences in the DFT code, 4 runs (104 atoms): 456 to 1,394 s each on 16 vCPUs (AMD EPYC, Intel Xeon)."]}